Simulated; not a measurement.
{"formula": "VHI4", "space_group": "C2/c", "property": "electric field gradients and quadrupole couplings", "method": {"name": "r²SCAN+U+rVV10 (U = 1 eV on V)", "program": "dft", "known_error": "In our tests on 74 crystals, none a known magnet or with a U, 83 quadrupole couplings lay typically 10% from the measured ones, but small ones can be far off, and in four salts with nearly degenerate d orbitals Fe's Mössbauer splittings were mostly 1.6 to 3 times too large."}, "notes": ["The gradients are for atoms at rest. Vzz is the tensor's principal value of largest size. A coupling is the size of eQVzz/h, for the isotope's tabulated quadrupole moment Q (Stone, IAEA, INDC(NDS)-0833, 2021). A site's number counts its element's sites in the structure's order.", "Spin–orbit coupling is left out, which can move the gradients at and beside I. In our tests it moved some heavy elements' by next to nothing, and Bi's in Bi₂Se₃ by over half.", "The gradients are those of the magnetic state, whose order, uneven filling of the orbitals or slight distortion can give a site a gradient or an asymmetry that the structure's symmetry forbids. Where it makes a site's atoms differ, the largest is given. An NQR line leaves out the hyperfine field of that order, which would split it.", "Our tests had no ²H.", "The remaining notes are on the crystal's structure and ground state.", "In our tests on five chlorides and bromides, the gap in r²SCAN with a U was up to 1.5 eV too narrow.", "With spin–orbit coupling a gap in r²SCAN+U+rVV10 is usually too narrow, so it needn't be nearer the real one than the gap without.", "r²SCAN+U+rVV10 can choose the wrong magnetic order, or give one to a crystal that really has none."], "caution": "Some of these results are doubtful; see the notes after them.", "structure": {"cell": {"a": 6.509, "b": 19.51, "c": 7.042, "beta": 91.71}, "sites": [["V", "4e", 0, 0.0492, 0.25], ["H", "4e", 0, 0.6467, 0.25], ["I", "8f", 0.2385, 0.0489, 0.5855], ["I", "8f", 0.2475, 0.1523, 0.1042]], "relaxed_in": "r²SCAN+U+rVV10 (U = 1 eV on V)", "starting_structure": "a calculated one from the Alexandria database"}, "values": {"sites": {"V": {"Vzz_1e21_V_per_m2": -8.38, "asymmetry": 0.04, "isotope": "51V", "quadrupole_coupling_size_MHz": 10.5, "highest_NQR_line_MHz": 2.26}, "H": {"Vzz_1e21_V_per_m2": 0.42, "asymmetry": 0.03, "isotope": "2H", "quadrupole_coupling_size_MHz": 0.029, "highest_NQR_line_MHz": 0.022}, "I1": {"Vzz_1e21_V_per_m2": -28.0, "asymmetry": 0.56, "Vzz_axis": "at 90° to its shortest bond (to V)", "isotope": "127I", "quadrupole_coupling_size_MHz": 465, "highest_NQR_line_MHz": 132}, "I2": {"Vzz_1e21_V_per_m2": -40.6, "asymmetry": 0.81, "Vzz_axis": "at 89° to the line to its nearest atom, an H", "isotope": "127I", "quadrupole_coupling_size_MHz": 676, "highest_NQR_line_MHz": 184}}}, "ground_state": {"method": "r²SCAN+U+rVV10", "program": "dft", "energy_above_hull_meV_per_atom": 62, "magnetic_order": "ferromagnetic", "kind_of_order_is_decided_in_this_method": false}, "notes_on_the_results": {"notes": ["By Löwdin's projections, I1's p orbital along the axis of Vzz holds 1.88 electrons, and the two across it 1.71 each on average; I2's p orbital along the axis of Vzz holds 1.93 electrons, and the two across it 1.63 each on average. These counts move charge from anions to cations, so they compare only between sites with like neighbours, and to about 0.03 electron. In our tests such counts followed large changes of a gradient, but not always those of about 10%.", "Where the asymmetry is near 1, Vzz's sign and axis say little.", "The remaining notes are on the crystal's structure and ground state.", "The magnetic order is undecided, since the lowest states are too close to rank with confidence.", "The electrons with a U may settle in several states, and this is the lowest that a search found in this cell."]}, "run_times": {"this_property": ["r²SCAN+U+rVV10 single point with electric field gradients (12 atoms, 96 k-points, spin-polarised): 63 s on 16 vCPUs (Intel Xeon).", "r²SCAN+U+rVV10 single point (12 atoms, 96 k-points, spin-polarised): 81 s on 16 vCPUs (Intel Xeon).", "Together these used 38 vCPU-minutes."]}}